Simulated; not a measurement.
{"formula": "Sc6Rh7Ga16", "space_group": "Fm-3m", "property": "electric field gradients and quadrupole couplings", "method": {"name": "r²SCAN", "program": "dft", "known_error": "In our tests on 74 crystals, 83 quadrupole couplings of various elements lay typically 10% from the measured ones, and within 25% four times in five, though small ones can be far off."}, "notes": ["The gradients are for atoms at rest. Vzz is the tensor's principal value of largest size. A coupling is the size of eQVzz/h, for the isotope's tabulated quadrupole moment Q (Stone, IAEA, INDC(NDS)-0833, 2021). A site's number counts its element's sites in the structure's order."], "caution": "Some of these results are doubtful; see the notes after them.", "structure": {"cell": {"a": 12.322}, "sites": [["Sc", "24e", 0.2846, 0, 0], ["Rh", "4a", 0, 0, 0], ["Rh", "24d", 0, 0.25, 0.25], ["Ga", "32f", 0.1236, 0.1236, 0.1236], ["Ga", "32f", 0.3429, 0.3429, 0.3429]], "relaxed_in": "r²SCAN", "starting_structure": "a calculated one from the Materials Project"}, "values": {"sites": {"Sc": {"Vzz_1e21_V_per_m2": 3.72, "asymmetry": 0.0, "isotope": "45Sc", "quadrupole_coupling_size_MHz": 19.8, "highest_NQR_line_MHz": 4.24}, "Rh1": {"Vzz_1e21_V_per_m2": 0.0}, "Rh2": {"Vzz_1e21_V_per_m2": -2.47, "asymmetry": 0.33}, "Ga1": {"Vzz_1e21_V_per_m2": 1.71, "asymmetry": 0.0, "Vzz_axis": "along ⟨111⟩ (towards a neighbouring Rh)", "isotope": "69Ga", "quadrupole_coupling_size_MHz": 7.07, "highest_NQR_line_MHz": 3.53}, "Ga2": {"Vzz_1e21_V_per_m2": 8.97, "asymmetry": 0.0, "Vzz_axis": "along ⟨111⟩", "isotope": "69Ga", "quadrupole_coupling_size_MHz": 37.1, "highest_NQR_line_MHz": 18.5}}}, "ground_state": {"method": "r²SCAN", "program": "dft", "energy_above_hull_meV_per_atom": 57, "magnetic_order": "none"}, "notes_on_the_results": {"notes": ["By Löwdin's projections, Ga1's p orbital along the axis of Vzz holds 0.71 electrons, and the two across it 0.77 each on average; Ga2's p orbital along the axis of Vzz holds 0.71 electrons, and the two across it 0.80 each on average. These counts move charge from anions to cations, so they compare only between sites with like neighbours, and to about 0.03 electron. In our tests an imbalance of under 0.2 electron followed the gradient poorly.", "At Sc and Rh2, a coarser mesh of k-points may change the gradient by up to a quarter, or by 0.04 × 10²¹ V/m² where it is small."]}, "run_times": {"this_property": ["r²SCAN single point with electric field gradients (29 atoms, 6×6×6 k-mesh): 18 s on 16 vCPUs (AMD EPYC).", "r²SCAN single point with electric field gradients (29 atoms, 5×5×5 k-mesh): 27 s on 4 vCPUs (AMD EPYC).", "r²SCAN single point (29 atoms, 6×6×6 k-mesh): 20 s on 16 vCPUs (AMD EPYC).", "Together these used 12 vCPU-minutes."]}}